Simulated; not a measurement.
{"title": "The resistivity that dilute I adds to Cu", "method": "Plane-wave PAW DFT in our DFT code, at 570 eV with a Fermi–Dirac smearing of 0.1 eV. In a small cell of 64 sites, r²SCAN relaxed each defect from one or more shaken starts with no symmetry, and the lowest end was searched for lower electronic and magnetic states in each functional but LAK, which is run without spin, and only where r²SCAN finds no moment. A moment that gains under 0.01 eV is dropped. That form, and up to two within 0.2 eV of it, were then relaxed with their symmetry held in a large cell of 216 sites at the crystal's own lattice, which chose between them. The resistivity is that of a lone defect in the infinite metal, to all orders in the large cell's self-consistent potential (on 4×4×4 k-points), and is averaged over its equivalent sites and orientations. One at.% is one defect for each 100 of the crystal's atoms. PBEsol, RPBE and LAK take the same structure, scaled to their own volume of the crystal. It's the cold, dilute limit, with no phonons, clusters or Kondo effect, and with no spin–orbit coupling unless that is named.", "our tests": "In our r²SCAN tests on about ten symmetric defects in six good metals, a denser mesh or a smearing of 0.04 eV changed the resistivity by at most 2%, and a cell of half the size by at most 4% (or 5% for one very weak scatterer). On 28 impurities' places, about twice as many fresh starts of the same kinds found nothing lower by more than about 0.01 eV, but other kinds of start often did. The functionals' spread is no bound on the error. Where H, B, C, N, O, F, P, S, Cl or Ar stands for a host atom, it was also searched from farther off that site. That found a lower form or pair at about one site in five, as their records say. Other guests had that search only in a few roomy hosts. About 600 of the searched sites also had a wider search in VASP, which led to a still lower form or pair at about 4% of them, so some of the rest probably have one too.", "lab check": "This method passed its lab check on elemental metals. The main method differed from the measured residual resistivities of 67 solutes and vacancies, in 12 elemental metals, by 30% on average, where our limit for passing is 35%. The 6 vacancies were off by a factor of 1.6 on average (5 too high), and the 12 solutes in cobalt by a factor of 1.6 on average (11 too low). The worst was a magnetic solute, too low by a factor of 4.9 in r²SCAN, but within a quarter in three other functionals. The main method differed from 6 less certain values, among them Ru's only two, by a factor of 2.3 on average. We found no measurement for Rh, Ir or a compound.", "host": {"formula": "Cu", "structure": "fcc", "space group": "Fm-3m (225)", "a, b and c in r²SCAN, Å": [3.576, 3.576, 3.576]}, "defects": [{"defect": "I on the Cu site", "the added resistivity in the dilute limit, in µΩ·cm per at.%, as a mean over directions": {"r²SCAN": 9.36, "PBEsol": 9.2, "RPBE": 9.41, "LAK": 9.61}, "the methods' range, as % of their mean": 4, "that resistivity from the small cell, in r²SCAN": {"relaxed": 9.32, "with the host's atoms left on their sites": 9.52}, "the relaxed defect, in r²SCAN": {"nearest atoms' distances from it, Å (and those of their sites in the perfect crystal)": ["12 Cu at 2.67 (2.53)"], "largest move of a host atom, Å": 0.14, "swelling of the crystal at a fixed number of sites, Å³, from the stress": 17.1, "Bader charge, e": -0.21}, "search": {"starts": 1}}], "series": ["The resistivity of I in place of an atom in conductors for wiring", "The resistivity of foreign atoms on the Cu site of Cu"], "structures, in r²SCAN": {"crystal": {"primitive vectors, Å": [[0.0, 1.7879, 1.7879], [1.7879, 0.0, 1.7879], [1.7879, 1.7879, 0.0]], "atoms, Å": ["Cu 0 0 0"], "supercell, in primitive vectors": [[6, 0, 0], [0, 6, 0], [0, 0, 6]]}, "I on the Cu site": {"place in the crystal, Å": [0.0, 0.0, 0.0], "nearest atoms, from there": ["I 0 0 0", "Cu 1.886 1.886 0", "Cu -1.886 -1.886 0", "Cu 1.886 0 1.886", "Cu 0 -1.886 1.886", "Cu -1.886 0 -1.886", "Cu 0 1.886 -1.886", "Cu 0 1.886 1.886", "Cu -1.886 0 1.886", "Cu -1.886 1.886 0", "Cu 0 -1.886 -1.886", "Cu 1.886 0 -1.886", "Cu 1.886 -1.886 0", "Cu 0 0 3.61", "Cu 0 3.61 0", "Cu -3.61 0 0", "Cu 3.61 0 0", "Cu 0 -3.61 0", "Cu 0 0 -3.61"]}}, "run_times": ["r²SCAN relaxation of the perfect crystal in our DFT code (1 atoms): 4 s on 8 vCPUs (AMD EPYC).", "r²SCAN relaxations from several starts, without symmetry, in our DFT code (64 atoms): 839 s on 16 vCPUs (Intel Xeon 6975P-C).", "r²SCAN search for lower electronic states in our DFT code (64 atoms): 479 s on 16 vCPUs (Intel Xeon 6975P-C).", "PBEsol stresses of the perfect crystal, for its volume, in our DFT code (1 atoms): 5 s on 8 vCPUs (AMD EPYC).", "PBEsol search for lower electronic states in our DFT code (64 atoms): 104 s on 16 vCPUs (AMD EPYC).", "RPBE stresses of the perfect crystal, for its volume, in our DFT code (1 atoms): 6 s on 8 vCPUs (AMD EPYC).", "RPBE search for lower electronic states in our DFT code (64 atoms): 162 s on 16 vCPUs (Intel Xeon 6975P-C).", "r²SCAN relaxation in our DFT code (216 atoms): 89 s on 16 vCPUs (AMD EPYC).", "r²SCAN residual resistivity in our DFT code, 3 runs (64 to 216 atoms): 27 to 300 s each on 16 vCPUs (AMD EPYC, AMD EPYC 9R45).", "PBEsol residual resistivity in our DFT code (216 atoms): 787 s on 16 vCPUs (Intel Xeon).", "RPBE residual resistivity in our DFT code (216 atoms): 206 s on 16 vCPUs (AMD EPYC).", "LAK stresses of the perfect crystal, for its volume, in our DFT code (1 atoms): 6 s on 8 vCPUs (AMD EPYC).", "LAK residual resistivity in our DFT code (216 atoms): 898 s on 16 vCPUs (Intel Xeon).", "r²SCAN single point on the perfect supercell in our DFT code, 2 runs (64 to 216 atoms): 12 to 35 s each on 16 vCPUs (AMD EPYC).", "PBEsol single point on the perfect supercell in our DFT code (216 atoms): 30 s on 16 vCPUs (AMD EPYC).", "RPBE single point on the perfect supercell in our DFT code (216 atoms): 32 s on 16 vCPUs (AMD EPYC).", "r²SCAN stresses of the perfect crystal, for its volume, in our DFT code (1 atoms): 7 s on 8 vCPUs (AMD EPYC)."]}